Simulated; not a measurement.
{"formula": "LaCo3Ga2", "space_group": "P6/mmm", "property": "magnetic moments under pressure", "method": {"name": "r²SCAN, from cells of slightly less and more volume with the shape and atoms relaxed, at 0 K", "program": "dft", "known_error": "In our tests of r²SCAN on three strongly magnetic metals, the net moment's fall with pressure was within 12% of the measured one in two of them, but three times too small in YFe₂, and in 29 crystals whose d ln m/d ln V was 1 or more, another meta-GGA found no magnetic order in half, and typically differed by a factor of two in the rest."}, "notes": ["The remaining notes are on the crystal's structure and ground state.", "r²SCAN puts the magnetic metals Cr, Fe and Co too low in energy beside many of their compounds, so one that has been made can seem unstable, most of all where that element is among its competing phases.", "r²SCAN can give a metal moments that are too large, or that the real one lacks, and can choose the wrong order."], "caution": "Some of these results are doubtful; see the notes after them.", "structure": {"cell": {"a": 8.993, "c": 3.995}, "sites": [["La", "1a", 0, 0, 0], ["La", "2d", "1/3", "2/3", 0.5], ["Co", "3f", 0.5, 0, 0], ["Co", "6l", 0.1804, 0.3608, 0], ["Ga", "6k", 0.3066, 0, 0.5]], "relaxed_in": "r²SCAN", "starting_structure": "a calculated one from the Materials Project"}, "values": {"log_moment_slope_with_log_volume": null, "hydrostatic_bulk_modulus_GPa": null}, "ground_state": {"method": "r²SCAN", "program": "dft", "energy_above_hull_meV_per_atom": 158, "magnetic_order": "antiferromagnetic"}, "notes_on_the_results": {"notes": ["Under pressure the cell's shape doesn't follow smoothly, so the numbers that follow may be far off, and don't count as results. With 2% less and more volume (steps of 0.02 in ln V), and the shape and atoms relaxed, in the same magnetic order, the pressure changes by +8.32 and −8.32 GPa, which is a bulk modulus of 416 GPa. Each 1% of volume changes a by 1.06% and c by −1.12%. The integral of the spin density's size, which is 0.80 μB per atom, changes by +3.58% when squeezed and by +0.47% when stretched. Those make no single slope, as where the spin state changes. The squeezed side alone gives a d ln m/d ln V of −1.79 and the stretched side 0.24, and neither counts as a result.", "Its elastic constants didn't settle whether the structure is mechanically stable, and these results are for it with its symmetry kept.", "The remaining notes are on the crystal's structure and ground state.", "Another structure of this formula, one built by analogy with a form of CeCo₃Ga₂, in space group P-62m, lies 12 meV per atom below the crystal."]}, "run_times": {"this_property": ["r²SCAN relaxation in a fixed cell, 7 runs (36 atoms, 252 k-points, spin-polarised, 4 steps): 1.9 to 3.0 min each on 16 vCPUs (AMD EPYC), summing to 16 min."]}}